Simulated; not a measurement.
{"formula": "WMo5", "space_group": "Cmmm", "property": "relaxed structure and formation energy", "method": {"name": "r²SCAN", "program": "dft", "known_error": "On alloys and other crystals with few anions or none in our tests, it missed measured formation enthalpies by 0.05 eV per atom and volumes by 1.5% on average. Its competing phases and elements may have used any of our builds. Put on one zero, their energies agreed within 0.13 meV per atom in nine of ten, but about one magnetic run in fifty ended in another state."}, "notes": ["A learned potential took the relaxation's first steps, and DFT finished it. No distortion of lower symmetry was looked for, except any that an order of spins or orbitals brings, so the crystal may be unstable against one.", "The values with spin–orbit coupling rest on a further run, with no atom moved. All the others leave it out.", "The hull is built from a list of measured and predicted phases of these elements, in the same method. Most of those were relaxed by a learned potential and then loosely by DFT, which in a few left the potential's cell as it was.", "In our tests the cohesive energies of 22 transition metals missed by 0.4 eV per atom on average, and a compound carries its elements' errors in proportion.", "The states at the Fermi level are averaged over about 0.1 eV.", "A label such as Mo1 counts that element's sites, in the structure's order.", "The formation energy is relative to bcc W and bcc Mo.", "Our list of phases has no other structure of this formula, so none was compared."], "structure": {"cell": {"a": 3.153, "b": 13.379, "c": 4.461}, "sites": [["W", "2a", 0, 0, 0], ["Mo", "2c", 0.5, 0, 0.5], ["Mo", "4i", 0, 0.3333, 0], ["Mo", "4j", 0, 0.1668, 0.5]], "relaxed_in": "r²SCAN", "before_relaxation": {"source": "a calculated one from the Alexandria database", "space_group": "Cmmm", "cell": {"a": 3.176, "b": 13.391, "c": 4.484}, "sites": [["W", "2a", 0, 0, 0], ["Mo", "2c", 0.5, 0, 0.5], ["Mo", "4i", 0, 0.3333, 0], ["Mo", "4j", 0, 0.1668, 0.5]]}}, "values": {"formation_energy_eV_per_atom": 0.003, "energy_above_hull_meV_per_atom": 5, "cohesive_energy_eV_per_atom": 6.02, "band_gap_eV": 0.0, "states_at_fermi_level_per_eV_per_atom": 0.52, "unenhanced_sommerfeld_coefficient_mJ_per_K2_per_mol_of_atoms": 1.23, "density_g_per_cm3": 11.71, "volume_Å3_per_atom": 15.68, "magnetic_order": "none", "formation_energy_with_spin_orbit_eV_per_atom": 0.007, "band_gap_with_spin_orbit_eV": 0.0, "states_at_fermi_level_with_spin_orbit_per_eV_per_atom": 0.52, "dimensions_of_bonding": 3, "is_polar": false, "nearest_neighbours_Å": {"Mo–Mo": 2.73, "W–Mo": 2.73}, "neighbours": {"W": "12 Mo (8 at 2.73 and 4 at 3.15 Å) and 2 W at 3.15 Å", "Mo1": "4 W at 2.73 Å and 10 Mo (4 at 2.73 and 6 at 3.15 Å)", "Mo2": "2 W at 2.73 Å and 12 Mo (6 at 2.73 and 6 at 3.15 Å)", "Mo3": "12 Mo (8 at 2.73 and 4 at 3.15 Å) and 2 W at 3.15 Å"}, "lowest_mixture_of_other_formulas": [{"formula": "Mo", "share_of_atoms": 0.667}, {"formula": "WMo", "space_group": "Pm-3m", "share_of_atoms": 0.333, "formation_energy_eV_per_atom": -0.008, "structure_is_from": "OQMD"}], "energy_above_that_mixture_meV_per_atom": 5}, "notes_on_the_results": {"notes": ["The relaxed crystal is itself among the listed phases, one from Alexandria.", "No lower state came from starting with parallel spins."]}, "run_times": {"relaxation_and_ground_state": ["The learned potential PET-MAD, first guess at the structure, which DFT may not use (6 atoms): 9 s on 4 vCPUs (Intel Xeon).", "r²SCAN single point, 5 runs (6 atoms): from 5 s (360 k-points, light settings) to 26 s (972 k-points) on 4 vCPUs, summing to 65 s.", "r²SCAN relaxation, 2 runs (6 atoms, 5 steps): 17 s (450 k-points) and 25 s (972 k-points) on 4 vCPUs (Intel Xeon 6975P-C).", "r²SCAN single point with band energies (6 atoms, 450 k-points, bands at 375 k-points): 18 s on 4 vCPUs (Intel Xeon 6975P-C).", "r²SCAN single point with density of states (6 atoms, 288 k-points, 2,304-point k-mesh for the density of states): 13 s on 4 vCPUs (Intel Xeon 6975P-C).", "r²SCAN+SOC single point with density of states (6 atoms, 288 k-points, 2,304-point k-mesh for the density of states): 18 s on 16 vCPUs (AMD EPYC).", "Together these used 15 vCPU-minutes."]}}